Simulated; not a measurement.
{"formula": "CoSbTe", "space_group": "Pmn2_1", "property": "phonon-limited electrical resistivity", "method": {"name": "Harmonic phonons and their coupling to the electrons by linear response in r²SCAN, without spin–orbit coupling, and then the Boltzmann equation, whose result our own script scales to the converged plasma energy", "program": "dft", "known_error": "In our tests it gave 0.35 to 1.6 times the measured resistivities of 37 compounds, and typically 0.85 times."}, "notes": ["The mesh of phonons stands for a supercell 12 Å wide. The electrons' smearing of 0.4 eV, with which the phonons were calculated, can hide a weak charge-density wave. For the sums over the Fermi surface, the phonons and their coupling were interpolated onto a much denser mesh.", "The resistivity that is given without an axis is the inverse of the conductivity's mean over directions, the mean free path is a mean too, and the plasma energy a root mean square.", "In our tests on 20 superconductors, λ in r²SCAN was typically 1.5 times the value inferred from experiment."], "caution": "Some of these results are doubtful; see the notes after them.", "values": {"resistivity_300K_microohm_cm": 27, "resistivity_by_axis_300K_microohm_cm": {"a": 22, "b": 36, "c": 27}, "resistivity_rise_300K_percent_per_K": 0.38, "resistivity_77K_microohm_cm": 3.5, "resistivity_of_8nm_wire_along_best_of_three_axes_300K_microohm_cm": 62, "current_weighted_mean_free_path_300K_nm": 24, "drude_lifetime_300K_fs": 52, "electronic_thermal_conductivity_by_wiedemann_franz_300K_W_per_m_K": 27, "plasma_energy_eV": 1.9, "plasma_energy_by_axis_eV": {"a": 2.3, "b": 1.4, "c": 1.8}, "root_mean_square_fermi_speed_1e6_m_per_s": 0.38, "states_of_both_spins_at_fermi_level_per_eV_per_atom": 0.19, "electron_phonon_coupling_lambda": 0.07, "transport_electron_phonon_coupling": 0.09, "phonon_energy_below_which_half_of_the_transport_coupling_lies_meV": 22, "phonon_energy_below_which_half_of_the_resistivity_at_77K_lies_meV": 16}, "structure": {"cell": {"a": 3.851, "b": 5.244, "c": 6.217}, "sites": [["Co", "2a", 0, 0.2482, 0], ["Sb", "2a", 0, 0.4768, 0.359], ["Te", "2a", 0, 0.0329, 0.6346]], "relaxed_in": "r²SCAN", "starting_structure": "a calculated one from the Alexandria database"}, "ground_state": {"method": "r²SCAN", "program": "dft", "energy_above_hull_meV_per_atom": 0, "magnetic_order": "none"}, "notes_on_the_results": {"notes": ["The density of states is averaged over much less than 0.1 eV, and a mean over that range differs from it.", "In μΩ cm, the resistivity is 1207 times the transport coupling, λ_tr, over the square of the plasma energy in eV, times 0.93 for how fully 300 K excites the phonons, and times 0.90 for the rest: the current favours the states that scatter least, and the bands change within kT of the Fermi level. The rise with temperature and the value at 77 K are by Ziman's formula, which at 77 K lay 10 to 80% above the full Boltzmann equation in our tests.", "The wire is a square one along a, the best of three directions at right angles, whose walls scatter every electron diffusely. Wires in other directions may differ: in our two tests on cubic metals, they gave up to 7% more in NiAl, and about twice as much in ReO₃.", "The mean free path isn't scaled to the converged plasma energy, and its convergence with the mesh for the Fermi surface wasn't checked. With an eighth of the points on the mesh for the Fermi surface, the resistivity comes out within 1%, and the wire's differs by under 1%. The full mesh's density of states is within 3% of the converged one. The phonons' own mesh wasn't refined. At q = (0, 0, 0.5), q = (0, 0.5, 0.5), q = (0.5, 0, 0), q = (0.5, 0, 0.5), q = (0.5, 0.5, 0) and q = (0.5, 0.5, 0.5) in the reciprocal axes of the cell that is given, where a distortion would double the primitive cell, the phonons are merely interpolated, so an instability there could be missed."]}, "run_times": {"this_property": ["r²SCAN single point, 2 runs (6 atoms): 10 s (72 k-points) and 50 s (700 k-points) on 4 vCPUs (Intel Xeon).", "r²SCAN relaxation (6 atoms, 280 k-points, 6 steps): 42 s on 4 vCPUs (Intel Xeon).", "r²SCAN relaxation (6 atoms, 700 k-points, 6 steps): 9 s on 16 vCPUs (AMD EPYC).", "r²SCAN DFPT electron–phonon coupling with its ground state, Boltzmann resistivity and Eliashberg equations (6 atoms, 324 k-points, 12-point q-mesh, 6,144-point fine k- and q-mesh): 31 min on 60 vCPUs (Intel Xeon).", "Together these used 31 vCPU-hours."]}}